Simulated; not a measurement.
{"formula": "Ba2Ho(BO3)2Cl", "space_group": "P2_1/m", "property": "band gap under pressure", "method": {"name": "r²SCAN, from cells of slightly less and more volume with the shape and atoms relaxed, at 0 K", "program": "our DFT code", "known_error": "In our tests of r²SCAN on nine mostly stiff crystals without moments, the gap's dE/d ln V was on average 1.0 eV from the measured one and its dE/dP 7 meV per GPa, though a soft crystal's error per GPa can be many times that; none of those tests used our PAW files with 4f in the core."}, "notes": ["The remaining notes are on the crystal's structure and ground state.", "Ho is calculated as trivalent, with its 4f electrons held in the core, so their moment and levels are left out. Its PAW file is pslibrary's, regenerated with an added f projector that was set by agreement with VASP.", "The gap in r²SCAN is usually too narrow, but the 4f levels that are left out, above all Pr's and Tb's, can really lie inside a wide gap, and make the real one narrower still."], "caution": "Some of these results are doubtful; see the notes after them.", "structure": {"cell": {"a": 6.412, "b": 5.297, "c": 11.283, "beta": 96.17}, "sites": [["Ba", "2e", 0.0915, 0.25, 0.205], ["Ba", "2e", 0.3433, 0.25, 0.5757], ["Ho", "2e", 0.3484, 0.25, 0.9138], ["B", "2e", 0.6232, 0.25, 0.2733], ["B", "2e", 0.7898, 0.25, 0.9278], ["O", "2e", 0.4761, 0.25, 0.3531], ["O", "2e", 0.9938, 0.25, 0.9075], ["O", "4f", 0.2921, 0.5272, 0.764], ["O", "4f", 0.3255, 0.5303, 0.0649], ["Cl", "2e", 0.8513, 0.25, 0.5869]], "relaxed_in": "r²SCAN", "starting_structure": "a measured one from the Crystallography Open Database"}, "values": {"gap_slope_with_pressure_meV_per_GPa": null, "gap_slope_with_log_volume_eV": null, "least_direct_gap_slope_with_log_volume_eV": null, "hydrostatic_bulk_modulus_GPa": 72.2}, "ground_state": {"method": "r²SCAN", "program": "our DFT code", "energy_above_hull_meV_per_atom": 0, "band_gap_eV": 4.78, "magnetic_order_without_4f_moments": "none"}, "notes_on_the_results": {"notes": ["With 2% less and more volume (steps of 0.02 in ln V), and the shape and atoms relaxed, the pressure changes by +1.51 and −1.37 GPa, which is a bulk modulus of 72.2 GPa. Each 1% of volume changes a by 0.19%, b by 0.19% and c by 0.58%, and the angles too.", "The r²SCAN gap changes by +24 meV when squeezed and by −51 meV when stretched. Those make no single slope. The squeezed side alone gives a dE/d ln V of −1.19 eV and the stretched side −2.56, and neither counts as a result.", "The least direct gap changes by +28 meV when squeezed and by −55 meV when stretched. Those make no single slope. The squeezed side alone gives a dE/d ln V of −1.39 eV and the stretched side −2.77, and neither counts as a result."]}, "run_times": {"this_property": ["Our DFT code, r²SCAN relaxation in a fixed cell, 7 runs (24 atoms, 108 k-points): from 23 s (3 steps) to 67 s (6 steps) on 16 vCPUs (AMD EPYC), summing to 4.4 min.", "Our DFT code, r²SCAN single point with band energies, 3 runs (24 atoms, 24 k-points): from 11 s to 14 s (both of those: bands at 33 k-points) on 16 vCPUs (AMD EPYC), summing to 38 s.", "Together these used 81 vCPU-minutes."]}}